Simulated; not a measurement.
{"material": "amorphous Ti₆₅Pb₁₉Nb₁₆ oxide", "family": "optical oxide films and glasses", "design": {"base": "Ti", "second": "Pb", "second_percent": 19, "third": "Nb", "third_percent": 16, "fourth": null, "fourth_percent": 0}, "nominal_atomic_percent": {"Nb": 5.54, "O": 65.4, "Pb": 6.57, "Ti": 22.49}, "method": "One cell of this glass, which learned potentials quenched from the melt and DFT then relaxed. One cell's values scatter about the glass's. Springs kept the hot anions from pairing. So fast a quench leaves more disorder than a real glass has, and the composition may really crystallise or unmix. VASP then calculated the cells in r²SCAN+rVV10 at one k-point, without spin. A cell counts as relaxed if no force is over 0.15 eV/Å. A learned potential proposes how the ions follow a strain or a field, and directions in which it slides are pinned. That can leave one cell's modulus a fifth too high. The moduli are Voigt's averages, an upper bound. Neighbours are counted within 1.32 times the cation's usual distance to its three nearest anions, and their means are over the cations. The mean bond length averages each kind of bond's median. The formation energy is from the elements' crystals and molecules, whose runs had their own cutoff and k-meshes, with no correction. The electrons' responses are plain r²SCAN's. The spectrum is of independent electrons on a finer mesh, with the empty bands raised by HSE06's shift. Tauc's line is fitted where α is 30,000 to 200,000 per cm, and no gap is given where it ends well below the cells' lowest transitions. The index is at 633 nm, from ε∞ in a finite field, with that spectrum's dispersion.", "check_against_measurements": {"summary": "Against measurements on dense films and bulk glasses of oxides and oxynitrides, this method's mean error, and its root-mean-square error in a change, were: density 1% low and 5% (45 cases); Young's modulus 18% low and 21% (29 cases); index 1% high and 3% (34 cases); dielectric constant κ 3% low and 37% (76 cases); Tauc gap 13% low and 23% (31 cases, and 1 with no value). Over amorphous materials of all sorts, they were 1% high and 2% for 50 bond lengths, and 1% high and 13% for 53 coordination numbers. No formation energy or thermal conductivity was compared.", "properties": {"density": {"bar": "met", "least_change_taken_as_resolved": "12%"}, "Young's modulus": {"bar": "missed, with an error in a change of 21% (23% among films), against a bar of 11% and 64% for predicting no change", "least_change_taken_as_resolved": "26%"}, "refractive index": {"bar": "missed, with an error in a change of 4.1% among films, against a bar of 3.5% and 19% for predicting no change", "least_change_taken_as_resolved": "7%"}, "dielectric constant κ": {"bar": "missed, with an error in a change of 37% (45% among films), against a bar of 15% and 90% for predicting no change", "least_change_taken_as_resolved": "57%"}, "Tauc gap": {"bar": "missed, with an error in a change of 23%, against a bar of 9% and 39% for predicting no change", "least_change_taken_as_resolved": "26%"}, "mean bond length": {"bar": "missed, with an error in a change of 2.7% among films, against a bar of 2% and 22% for predicting no change", "least_change_taken_as_resolved": "4%"}, "mean coordination number": {"bar": "missed, with an error in a change of 13% (15% among films), against a bar of 10% and 69% for predicting no change", "least_change_taken_as_resolved": "17%"}}}, "atoms_in_the_cell": {"Nb": 6, "O": 66, "Pb": 7, "Ti": 22}, "density_g_per_cm3": 5.039, "youngs_modulus_gpa": 80.879, "mean_coordination": 5.771, "mean_bond_length_angstrom": 2.094, "formation_energy_ev_per_atom": -2.93, "bulk_modulus_gpa": 71.896, "shear_modulus_gpa": 30.811, "failures": [], "structure_from_the_learned_potential": {"cubic_cell_side_angstrom": 11.079, "positions_angstrom": {"Nb": [[8.903, 7.35, 2.967], [5.698, 3.959, 9.975], [11.068, 4.283, 3.023], [5.81, 2.002, 4.461], [3.553, 1.441, 9.344], [0.725, 5.731, 8.701]], "O": [[0.737, 6.922, 7.215], [0.908, 5.577, 4.072], [2.968, 6.94, 2.811], [7.242, 6.704, 2.668], [8.497, 9.204, 3.64], [4.177, 7.35, 7.477], [3.834, 8.483, 9.74], [9.123, 0.031, 5.189], [9.564, 2.323, 9.572], [2.222, 1.073, 2.976], [6.079, 1.784, 6.253], [9.56, 7.368, 4.824], [2.881, 2.159, 0.618], [4.498, 4.861, 3.002], [2.346, 2.877, 6.207], [5.639, 2.437, 2.078], [2.635, 5.331, 8.112], [2.393, 9.388, 7.624], [8.657, 2.875, 6.259], [10.942, 4.236, 7.896], [6.587, 10.962, 10.387], [5.108, 5.829, 9.565], [5.35, 2.105, 10.498], [1.896, 6.605, 10.09], [6.529, 3.795, 4.618], [7.619, 1.597, 3.702], [5.298, 8.59, 3.67], [6.877, 3.515, 8.57], [10.483, 6.559, 9.797], [1.372, 8.189, 1.076], [2.081, 3.834, 2.54], [0.538, 9.437, 3.441], [0.555, 5.28, 1.163], [0.562, 0.958, 4.739], [8.226, 8.83, 6.886], [10.744, 1.533, 7.27], [3.985, 2.484, 4.131], [7.6, 5.468, 6.682], [10.758, 2.958, 1.568], [1.105, 3.999, 9.952], [4.004, 3.159, 8.658], [8.057, 1.943, 0.761], [5.565, 8.779, 0.771], [5.187, 4.38, 6.717], [3.178, 10.863, 10.566], [6.015, 9.107, 8.827], [0.553, 1.743, 10.705], [9.914, 0.527, 2.369], [2.614, 8.601, 4.901], [1.195, 10.809, 1.222], [7.165, 10.708, 1.963], [5.188, 9.518, 6.271], [9.873, 7.493, 1.385], [9.789, 10.852, 10.664], [10.53, 3.171, 4.414], [10.998, 9.349, 6.233], [9.549, 5.387, 3.062], [1.881, 1.437, 8.676], [6.839, 4.584, 0.153], [4.174, 4.327, 0.45], [5.33, 0.039, 3.892], [3.259, 5.408, 5.406], [3.368, 9.78, 2.524], [4.829, 0.085, 1.142], [4.557, 0.124, 8.454], [3.207, 0.149, 5.505]], "Pb": [[9.84, 5.181, 5.915], [7.679, 3.776, 2.26], [7.515, 7.282, 8.4], [0.849, 10.025, 10.175], [5.168, 6.44, 1.331], [7.019, 0.007, 8.058], [5.628, 6.033, 5.131]], "Ti": [[7.038, 3.663, 6.713], [2.429, 1.577, 4.893], [9.32, 9.131, 5.527], [4.28, 9.131, 7.841], [2.902, 0.359, 1.369], [1.247, 3.271, 0.518], [0.096, 2.515, 8.86], [5.551, 9.833, 2.396], [0.32, 6.839, 0.387], [6.451, 1.111, 0.67], [10.021, 1.658, 5.695], [9.796, 1.395, 0.136], [3.606, 6.705, 9.132], [5.02, 9.85, 10.507], [1.469, 8.493, 6.399], [4.025, 3.384, 1.953], [0.522, 0.1, 3.028], [8.43, 0.042, 3.281], [2.061, 8.545, 2.754], [3.421, 4.159, 6.912], [2.733, 5.378, 3.695], [4.216, 9.772, 4.806]]}}, "structure_relaxed_by_dft": {"cubic_cell_side_angstrom": 11.07, "positions_angstrom": {"Nb": [[8.896, 7.337, 2.947], [5.646, 3.938, 9.961], [0.015, 4.285, 3.035], [5.822, 1.982, 4.458], [3.58, 1.408, 9.263], [0.721, 5.72, 8.685]], "O": [[0.692, 6.918, 7.203], [0.902, 5.635, 4.067], [2.991, 6.933, 2.822], [7.236, 6.667, 2.665], [8.484, 9.202, 3.608], [4.162, 7.344, 7.479], [3.823, 8.487, 9.753], [9.11, 0.038, 5.164], [9.581, 2.402, 9.57], [2.227, 1.048, 2.998], [6.089, 1.769, 6.254], [9.56, 7.379, 4.802], [2.836, 2.156, 0.729], [4.514, 4.86, 3.038], [2.359, 2.856, 6.228], [5.621, 2.418, 2.082], [2.625, 5.352, 8.104], [2.365, 9.353, 7.646], [8.648, 2.88, 6.25], [10.965, 4.217, 7.855], [6.517, 10.988, 10.342], [5.07, 5.8, 9.55], [5.256, 2.093, 10.499], [1.884, 6.611, 10.085], [6.541, 3.786, 4.624], [7.632, 1.614, 3.673], [5.297, 8.552, 3.676], [6.837, 3.491, 8.581], [10.474, 6.522, 9.802], [1.399, 8.159, 1.095], [2.088, 3.831, 2.646], [0.534, 9.431, 3.44], [0.613, 5.254, 1.158], [0.561, 0.951, 4.735], [8.226, 8.828, 6.876], [10.712, 1.508, 7.273], [3.999, 2.463, 4.14], [7.597, 5.476, 6.705], [10.78, 2.957, 1.586], [1.131, 3.982, 9.925], [3.966, 3.18, 8.658], [8.024, 1.959, 0.715], [5.627, 8.756, 0.787], [5.185, 4.369, 6.702], [3.241, 10.904, 10.536], [5.981, 9.104, 8.814], [0.56, 1.725, 10.702], [9.911, 0.516, 2.326], [2.609, 8.568, 4.912], [1.227, 10.774, 1.215], [7.165, 10.73, 1.926], [5.184, 9.469, 6.256], [9.879, 7.483, 1.377], [9.75, 10.884, 10.602], [10.553, 3.186, 4.439], [10.99, 9.371, 6.217], [9.557, 5.389, 3.052], [1.856, 1.368, 8.676], [6.743, 4.582, 0.189], [4.081, 4.322, 0.482], [5.382, 0.012, 3.913], [3.241, 5.418, 5.44], [3.381, 9.769, 2.578], [4.826, 0.041, 1.176], [4.534, 0.149, 8.29], [3.203, 0.124, 5.476]], "Pb": [[9.849, 5.208, 5.908], [7.661, 3.808, 2.278], [7.527, 7.268, 8.386], [0.885, 10.186, 10.037], [5.134, 6.419, 1.323], [7.029, 11.067, 7.986], [5.634, 6.048, 5.099]], "Ti": [[7.033, 3.668, 6.713], [2.42, 1.565, 4.897], [9.315, 9.129, 5.506], [4.278, 9.13, 7.826], [2.913, 0.352, 1.399], [1.259, 3.276, 0.517], [0.12, 2.522, 8.834], [5.578, 9.806, 2.414], [0.345, 6.829, 0.385], [6.421, 1.123, 0.684], [10.009, 1.662, 5.686], [9.778, 1.42, 0.117], [3.587, 6.71, 9.134], [5.035, 9.804, 10.527], [1.452, 8.485, 6.396], [4.001, 3.388, 1.998], [0.52, 0.094, 3.016], [8.428, 0.048, 3.257], [2.065, 8.523, 2.762], [3.423, 4.157, 6.924], [2.722, 5.389, 3.735], [4.209, 9.726, 4.791]]}}, "run_times": ["melt and quench on the learned potential PET-MAD-S 1.6 (with VASP's single points, to correct its pressure), 6 runs (97 to 104 atoms): 4,307 to 8,234 s each on 4 vCPUs (AMD EPYC, Intel Xeon).", "r²SCAN+rVV10 relaxation in VASP, 6 runs (97 to 104 atoms): 902 to 2,795 s each on 16 vCPUs (AMD EPYC, Intel Xeon).", "r²SCAN response to a field in VASP, 4 runs (97 to 104 atoms): 1,294 to 3,896 s each on 16 vCPUs (AMD EPYC, Intel Xeon).", "r²SCAN+rVV10 force constants in VASP, 4 runs (97 to 104 atoms): 753 to 1,498 s each on 16 vCPUs (AMD EPYC, Intel Xeon).", "r²SCAN+rVV10 elastic constants in VASP, 6 runs (97 to 104 atoms): 1,706 to 5,456 s each on 16 vCPUs (AMD EPYC, Intel Xeon).", "HSE06 levels in VASP, 4 runs (97 to 104 atoms): 238 to 662 s each on 16 vCPUs (AMD EPYC, Intel Xeon).", "r²SCAN optical spectrum in VASP, 4 runs (97 to 104 atoms): 665 to 2,178 s each on 16 vCPUs (AMD EPYC, Intel Xeon).", "r²SCAN response to a field in VASP (again, by damped steps, as the Born charges had missed their sum rule), 3 runs (97 to 104 atoms): 3,001 to 5,416 s each on 16 vCPUs (AMD EPYC, Intel Xeon)."]}